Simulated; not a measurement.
{"formula": "NaZnP", "space_group": "P4/nmm", "property": "self-trapping of a carrier as a small polaron", "of": {"carrier": "electron"}, "method": {"name": "r²SCAN supercell at one k-point, searched from several distortions in PBEsol, with the carrier's self-interaction avoided by taking its energy from an orbital of the distorted, neutral cell and its forces from a run with a twentieth of it", "program": "VASP 6.6.1, with our DFT code for the permittivities", "known_error": "In 34 cases in oxides and halides, of which only three were free holes, it agreed with measurement on whether a carrier traps itself."}, "notes": ["A starting distortion around a single atom was calculated for Zn and Na, and for no other element.", "The remaining notes are on the crystal's structure and ground state.", "A real form can lie above another if it is made at high pressure or temperature. DFT can also misrank two forms, as r²SCAN puts rutile above anatase, and hcp Co above bcc.", "The gap in r²SCAN is typically 20 to 30% too narrow, by our tests."], "caution": "The crystal's structure or ground state is in some doubt; see the notes after the results.", "structure": {"origin_choice": 2, "cell": {"a": 4.03, "c": 6.864}, "sites": [["Na", "2c", 0.25, 0.25, 0.3552], ["Zn", "2a", 0.75, 0.25, 0], ["P", "2c", 0.25, 0.25, 0.7886]], "relaxed_in": "r²SCAN", "starting_structure": "a calculated one from the Materials Project"}, "values": {"trapping_energy_eV": 0.0}, "ground_state": {"method": "r²SCAN", "program": "our DFT code", "energy_above_hull_meV_per_atom": 21, "magnetic_order": "none"}, "notes_on_the_results": {"notes": ["The supercell has 48 atoms, and its images lie 10.6 Å apart. In that cell, at one mean-value k-point, away from Γ, VASP relaxed three starting distortions with PBEsol, in which none bound the electron, and then the likeliest of them with r²SCAN. In r²SCAN, at that k-point, the undistorted cell's lowest empty orbital is 57% on Zn, 32% on Na and 11% on P, counting only what lies within spheres about the atoms, which would miss much of it if it is s-like.", "No self-trapped electron was found. From the likeliest starting structure it spread too far to count as localised in both functionals, even when the forces that it exerts on the atoms were artificially increased. So the trapping energy is given as 0. A large polaron, wider than the cell, isn't ruled out.", "The remaining notes are on the crystal's structure and ground state.", "The crystal lies 21 meV per atom above another structure of this formula, one built by analogy with a form of KZnP, in space group P6_3/mmc."]}, "run_times": {"this_property": ["Our DFT code, r²SCAN single point (6 atoms, 96 k-points): 4 s on 4 vCPUs (AMD EPYC).", "Our DFT code, r²SCAN DFPT Γ-point phonons, permittivity and Born charges with their ground state (6 atoms, 192 k-points, 1,352-point k-mesh for the density and further k-points of its own for the field's response): 36 s on 16 vCPUs (Intel Xeon)."]}}